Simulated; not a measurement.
{"formula": "TlBiS2", "space_group": "R-3m", "property": "an insulator's quasiparticle gap, with spin–orbit coupling", "method": {"name": "G₀W₀ with spin–orbit coupling, starting from the crystal as relaxed in r²SCAN+rVV10", "program": "dft", "run_in": "G₀W₀ with spin–orbit coupling", "as_run": ["G₀W₀ from r²SCAN, by the DFT code, on the structure that r²SCAN+rVV10 relaxed in the DFT code, with the screening's full dependence on frequency and without phonons. Each band edge is then moved as spin–orbit coupling moves it in r²SCAN."], "by_quantity": ["band gap, least direct gap: G₀W₀ from r²SCAN, plus r²SCAN's shift by spin–orbit coupling"], "in_general": "One step of many-body perturbation theory corrects the band edges, usually r²SCAN's. With elements beyond Ni, each then moves as spin–orbit coupling moves it in r²SCAN. Excitons and phonons are left out. On 23 heavy-atom crystals it missed measured gaps by 0.2 eV on average and 0.9 at worst, mostly too wide. Beyond those, CsF's was 0.8 too narrow. Copper's filled d levels make gaps about 1 eV too narrow, probably partly because our basis is incomplete. The DFT code calculates the quasiparticle levels, and r²SCAN's with and without the coupling. Our own scripts extrapolate the first in plane waves and k-points, interpolate them onto the crystal's denser bands, and add the coupling's effect.", "caveats": ["No parameter was fitted to measurement, but r²SCAN is G₀W₀'s usual start here because it came nearest to measured gaps in tests, which may have included this crystal."]}, "notes": ["G₀W₀ from r²SCAN, by the DFT code, on the structure that r²SCAN+rVV10 relaxed in the DFT code, with the screening's full dependence on frequency and without phonons. Each band edge is then moved as spin–orbit coupling moves it in r²SCAN."], "structure": {"cell": {"a": 4.095, "c": 22.098}, "sites": [["Tl", "3a", 0, 0, 0], ["Bi", "3b", 0, 0, 0.5], ["S", "6c", 0, 0, 0.2376]], "relaxed_in": "r²SCAN+rVV10", "starting_structure": "a measured one from the Crystallography Open Database"}, "values": {"band_gap_by_G₀W₀_plus_r²SCAN's_shift_by_spin–orbit_coupling_in_eV": 0.4, "least_direct_gap_by_G₀W₀_plus_r²SCAN's_shift_by_spin–orbit_coupling_in_eV": 0.4, "excess_of_the_least_direct_gap_over_the_band_gap_by_G₀W₀_plus_r²SCAN's_shift_by_spin–orbit_coupling_in_eV": 0}, "notes_on_the_results": {"notes": ["Band gap in G₀W₀, with spin–orbit coupling: 0.40 eV, direct, at Γ. Without the coupling the band gap is 0.93 eV. The steps and the error that follow are of that gap.", "In r²SCAN without rVV10, G₀W₀'s two edge states lie 0.64 eV apart. With bare exact exchange in place of r²SCAN's exchange and correlation they would lie 4.8 eV apart, so screening takes back 3.8 eV. The quasiparticles' weights Z are 0.76 at the top and 0.79 at the bottom.", "Convergence: 196 k-points, with the screening and the empty bands cut off at 100 eV, give an unconverged 0.77 eV. Extrapolating the mesh, from 100 and 196 points, changes that by +0.01 eV. Extrapolating the basis, by runs with harder PAW files and cutoffs of up to 400 eV on a coarser mesh, and by a remainder that is fitted to higher cutoffs in small cells, changes it by +0.16 eV. The numerical error is about ±0.06 eV, mostly from the basis.", "With the coupling, r²SCAN's least direct gap is 0.11 eV. Its bands are taken not to be inverted, since the states on the gap's two sides don't exchange their weights on the elements."], "on_the_method": {"caveats": ["The numerical error is about ±0.06 eV, mostly from the basis."], "uncertainty_of_the_calculation": {"band gap": "0.06 eV"}}}, "run_times": {"this_calculation": ["G₀W₀@r²SCAN quasiparticle energies with their ground state, 5 runs (4 atoms): from 3 s (4 k-points, 263 bands, 100 eV screening cutoff) to 21 s (4 k-points, 1,971 bands, 400 eV screening cutoff) on 4 vCPUs (AMD EPYC), summing to 45 s.", "G₀W₀@r²SCAN quasiparticle energies with their ground state (4 atoms, 196 k-points, 263 bands, 100 eV screening cutoff): 20 s on 16 vCPUs (Intel Xeon).", "r²SCAN+rVV10 single point with band energies (4 atoms, 256 k-points, bands at 38 k-points): 4 s on 4 vCPUs (AMD EPYC).", "r²SCAN single point, 2 runs (4 atoms): 3 s (100 k-points) and 3 s (392 k-points) on 4 vCPUs (AMD EPYC).", "r²SCAN single point with band energies, 3 runs (4 atoms): from 3 s (256 k-points, bands at 14 k-points) to 5 s (256 k-points, bands at 150 k-points) on 4 vCPUs (AMD EPYC), summing to 11 s.", "r²SCAN+SOC single point with band energies (4 atoms, 196 k-points, with a search for the band edges over many further k-points): 6 s on 16 vCPUs (Intel Xeon).", "r²SCAN+SOC single point with band energies (4 atoms, 196 k-points, bands at 7 k-points): 5 s on 4 vCPUs (AMD EPYC).", "Together these used 12 vCPU-minutes."]}}